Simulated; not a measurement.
{"formula": "Y2Cu2O5", "space_group": "Pnma", "property": "vacancy", "of": {"defect": "Cu vacancy", "site": ["Cu", "4c", 0.4096, 0.25, 0.881], "charge": 0}, "method": {"name": "r²SCAN supercell, relaxed in a fixed cell", "program": "dft", "known_error": "In 25 pure metals the vacancy's energy was 0.3 eV from the measured one on average and up to 1.1 eV off, and five vacancies other than O's in compounds with a gap were 0.2 to 1.1 eV too low; no alloy or metallic compound was checked, and of magnetic compounds only two oxides, whose O vacancies were 0.3 and 0.9 eV too high."}, "notes": ["It is in an antiferromagnetic supercell of 144 atoms that repeats every 12.4 Å.", "In the compound the chemical potential of Cu is at most its element's, and wherever it is lower, the vacancy costs less by as much.", "Only the neutral defect was calculated, though in a crystal with a gap a charged one may cost less.", "An element's sites are numbered in the order in which the structure lists them.", "The remaining notes are on the crystal's structure and ground state.", "A real form can lie above another if it is made at high pressure or temperature. DFT can also misrank two forms, as r²SCAN puts rutile above anatase, and hcp Co above bcc.", "r²SCAN can choose the wrong magnetic order, or give one to a crystal that really has none."], "caution": "Some of these results are doubtful; see the notes after them.", "values": {"formation_energy_with_its_atom_put_in_its_element_eV": 2.71, "the_same_with_no_atom_moved_eV": 3.81, "element_as": "fcc Cu (space group Fm-3m)", "change_of_net_moment_muB": null}, "structure": {"cell": {"a": 6.199, "b": 11.181, "c": 7.133}, "sites": [["Y", "8d", 0.2483, 0.0223, 0.1201], ["Cu", "4c", 0.4096, 0.25, 0.881], ["Cu", "4c", 0.4301, 0.25, 0.3521], ["O", "4c", 0.251, 0.25, 0.1174], ["O", "8d", 0.0683, 0.5874, 0.3568], ["O", "8d", 0.0983, 0.588, 0.8882]], "relaxed_in": "r²SCAN", "starting_structure": "a measured one from the Crystallography Open Database"}, "ground_state": {"method": "r²SCAN", "program": "dft", "energy_above_hull_meV_per_atom": 47, "magnetic_order": "antiferromagnetic"}, "notes_on_the_results": {"notes": ["Of the sites that DFT relaxed, the cheapest is Cu1.", "Relaxing moves the nearest atoms: 3 O by 0.20 to 0.33 Å outwards.", "It has no net moment in this cell, where both spins share an odd number of electrons equally, though a lone vacancy would have at least one unpaired. The crystal's gap in r²SCAN is 0.76 eV, and the vacancy leaves 1.0 holes in the valence band or near it. Further empty levels lie down to about 0.2 eV under the conduction band.", "Many real oxides, nitrides and halides trap a hole on one or two anions beside a cation's vacancy, and a functional without exact exchange tends to spread it. So such a vacancy's empty levels may lie much deeper in the gap, and nothing here shows that it is a shallow acceptor.", "A learned potential (PET-OMat) gave DFT its first guesses, and found no other low minimum by pushing the atoms around this vacancy. From the undistorted crystal, DFT reached the same energy. Seven further starting structures for DFT had a new bond between two of the vacancy's anions. Those gave no clearly lower form. Also relaxed: Cu2 from its first guess, 0.30 eV higher (its largest move is O's 0.52 Å); Cu1 from a starting structure with bonded anions, 1.04 eV higher (its largest move is O's 1.35 Å and its shortest new contact is O–O at 1.47 Å); Cu2 from a starting structure with bonded anions, 1.45 eV higher (its largest move is O's 0.98 Å and its shortest new contact is O–O at 1.45 Å); Cu2 from a starting structure with bonded anions, 1.69 eV higher; Cu2 from a starting structure with bonded anions, 2.14 eV higher; Cu1 from a starting structure with bonded anions, 2.60 eV higher.", "The remaining notes are on the crystal's structure and ground state.", "Another structure of this formula, a measured one (COD 1539599) in space group Pna2_1, lies 16 meV per atom below the crystal.", "Without a U, the gap in r²SCAN of a compound with moments on an open d shell can be several times too narrow."]}, "run_times": {"this_property": ["Choice of a supercell: 1 s on 16 vCPUs (AMD EPYC).", "The learned potential PET-OMat, relaxations of a supercell with a vacancy (143 atoms, 2 defect positions): 2.3 min on 16 vCPUs (AMD EPYC).", "r²SCAN relaxation in a fixed cell, 12 runs (6 k-points, spin-polarised): from 3.9 min (144 atoms, 5 steps) to 14 min (143 atoms, 18 steps) on 16 vCPUs (AMD EPYC), summing to 89 min.", "r²SCAN single point, 9 runs (spin-polarised): from 24 s (72 atoms, 12 k-points) to 9.9 min (143 atoms, 3×3×3 k-mesh) on 16 vCPUs (AMD EPYC), summing to 28 min.", "Together these used 32 vCPU-hours.", "Its runs, timed or not, include those on the perfect crystal, but not any shared ones behind its element's energy."]}}